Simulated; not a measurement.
{"formula": "CdBeS2", "space_group": "Pmc2_1", "property": "relaxed structure and formation energy", "method": {"name": "r²SCAN", "program": "dft", "known_error": "On compounds other than oxides and halides in our tests, it missed measured formation enthalpies by 0.06 eV per atom and volumes by 1.6% on average. Its competing phases and elements may have used any of our builds. Put on one zero, their energies agreed within 0.13 meV per atom in nine of ten, but about one magnetic run in fifty ended in another state."}, "notes": ["A learned potential took the relaxation's first steps, and DFT finished it. No distortion of lower symmetry was looked for, except any that an order of spins or orbitals brings, so the crystal may be unstable against one.", "The hull is built from a list of measured and predicted phases of these elements, in the same method. Most of those were relaxed by a learned potential and then loosely by DFT, which in a few left the potential's cell as it was.", "A label such as S1 counts that element's sites, in the structure's order.", "The formation energy is relative to hcp Cd, hcp Be and orthorhombic S₈.", "The gap in r²SCAN is typically 20 to 30% too narrow, by our tests."], "values": {"formation_energy_eV_per_atom": -0.952, "energy_above_hull_meV_per_atom": 63, "cohesive_energy_eV_per_atom": 3.65, "band_gap_eV": 2.7, "gap_is_direct": true, "least_direct_gap_eV": 2.7, "density_g_per_cm3": 4.0, "volume_Å3_per_atom": 19.25, "magnetic_order": "none", "dimensions_of_bonding": 3, "is_polar": true, "nearest_neighbours_Å": {"Be–S": 2.1, "Cd–S": 2.52}, "neighbours": {"Cd": "4 S (2 at 2.52, 1 at 2.53 and 1 at 2.54 Å) [CdS₄ tetrahedron, angles 94 to 116°]", "Be": "4 S (1 at 2.10, 1 at 2.12 and 2 at 2.18 Å) [BeS₄ tetrahedron, angles 107 to 116°]", "S1": "2 Be at 2.18 Å (116° apart) and 2 Cd at 2.53 and 2.54 Å", "S2": "2 Be at 2.10 and 2.12 Å (124° apart) and 2 Cd at 2.52 Å"}, "shortest_distances_of_other_pairs_Å": {"Cd–Cd": 3.69, "Be–Be": 3.69, "Cd–Be": 3.7}, "lowest_mixture_of_other_formulas": [{"formula": "BeS", "space_group": "F-43m", "share_of_atoms": 0.5, "formation_energy_eV_per_atom": -1.222, "structure_is_from": "the Materials Project"}, {"formula": "CdS", "space_group": "P6_3mc", "share_of_atoms": 0.5, "formation_energy_eV_per_atom": -0.81, "structure_is_from": "the Materials Project"}], "energy_above_that_mixture_meV_per_atom": 63}, "structure": {"cell": {"a": 3.695, "b": 6.698, "c": 6.224}, "sites": [["Cd", "2a", 0, 0.1755, 0], ["Be", "2b", 0.5, 0.3453, 0.4942], ["S", "2a", 0, 0.193, 0.4058], ["S", "2b", 0.5, 0.3787, 0.8335]], "relaxed_in": "r²SCAN", "before_relaxation": {"source": "a calculated one from the Alexandria database", "space_group": "Pmc2_1", "cell": {"a": 3.71, "b": 6.73, "c": 6.252}, "sites": [["Cd", "2a", 0, 0.1751, 0], ["Be", "2b", 0.5, 0.3463, 0.4935], ["S", "2a", 0, 0.1951, 0.4067], ["S", "2b", 0.5, 0.3795, 0.832]]}}, "notes_on_the_results": {"notes": ["Through its 4 S, Cd shares corners with 4 Cd (Cd–S–Cd 94 to 101°) and 8 Be. Through its 4 S, Be shares corners with 8 Cd and 4 Be (Be–S–Be 116 to 124°).", "Another structure of this formula, one built by analogy in space group P-4m2, lies 32 meV per atom above the crystal.", "No moments survive from a start with parallel spins.", "The band gap is direct, at Γ."]}, "run_times": {"relaxation_and_ground_state": ["The learned potential PET-MAD, first guess at the structure, which DFT may not use (8 atoms): 13 s on 4 vCPUs (AMD EPYC).", "r²SCAN single point, 2 runs (8 atoms): 9 s (60 k-points, spin-polarised) and 12 s (250 k-points) on 4 vCPUs (AMD EPYC).", "r²SCAN relaxation (8 atoms, 60 k-points, 4 steps): 8 s on 4 vCPUs (AMD EPYC).", "r²SCAN single point with band energies, 2 runs (8 atoms, 60 k-points): 7 s (bands at 4 k-points) and 14 s (bands at 102 k-points) on 4 vCPUs (AMD EPYC).", "Together these used 4.2 vCPU-minutes."]}}